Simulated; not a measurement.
{"formula": "SrAu2O4", "space_group": "I4_1/a", "property": "surface energy and band edges", "of": {"face": "(1 0 1)", "termination": "half a plane of Au, with Sr at 0.66 Å beneath it as cut"}, "method": {"name": "r²SCAN on a slab", "program": "dft", "known_error": "In our r²SCAN tests on ten faces, ionisation energies were 0.8 eV too low on average and up to 1.7 (MgO and ZnO), and seven faces' affinities 0.4 eV off on average and up to 1.2; the surface energy is untested."}, "notes": ["The band edges given are the crystal's own.", "The surface stress is rough: in our test on one face of a metal, it went from 0.8 to 1.9 N/m with the mesh and the thickness.", "The cut leaves half of one plane on each side, and a face that ends in a whole plane can have very different values.", "The cut breaks 16.2 Sr–O (2.61 to 2.64 Å) and 5.4 Au–O (2.01 Å) bonds per nm², for the two new faces together.", "The slab is bare and stoichiometric. A learned potential (PET-OMat) chose its cut and starting positions, from which r²SCAN relaxed it, with its middle held. A reconstruction may have been missed.", "The remaining notes are on the crystal's structure and ground state.", "In our tests on compounds of Rh, Ir, Pd, Pt or Au with oxygen or a halogen, the gap in r²SCAN was typically 30 to 50% narrower than HSE06's, which may itself be too wide.", "With spin–orbit coupling a gap in r²SCAN is usually too narrow, so it needn't be nearer the real one than the gap without."], "caution": "Some of these results are doubtful; see the notes after them.", "values": {"surface_energy_J_per_m2": 1.71, "ionisation_energy_eV": 5.3, "electron_affinity_eV": 3.35, "work_function_eV": 5.0, "gap_at_face_eV": 0.0, "tensile_surface_stress_averaged_over_directions_N_per_m": 0.1, "outer_atoms_move_out_from_slab_middle_A": {"Au": -0.38}}, "structure": {"origin_choice": 2, "cell": {"a": 6.213, "c": 10.188}, "sites": [["Sr", "4a", 0, 0.25, 0.125], ["Au", "8d", 0, 0, 0.5], ["O", "16f", 0.151, 0.4692, 0.3268]], "relaxed_in": "r²SCAN", "starting_structure": "a measured one from the Crystallography Open Database", "slab": {"atoms": 84, "thickness_A": 15.9, "surface_cell": {"a": 6.21, "b": 11.93, "gamma": 90.0}}}, "ground_state": {"method": "r²SCAN", "program": "dft", "energy_above_hull_meV_per_atom": 0, "magnetic_order": "none"}, "notes_on_the_results": {"notes": ["The face has states of its own at the Fermi level. Moments or a larger reconstruction could open a gap and lower the energy.", "A calculation of the band edges in HSE06 failed.", "The values leave out spin–orbit coupling, which takes the crystal's gap from 1.95 to 1.84 eV, and can move both band edges.", "Another cut of this face, which the learned potential puts about as low or lower, wasn't calculated to the end or failed a check."]}, "run_times": {"this_property": ["The learned potential PET-OMat, first guess at the structure, which DFT may not use (14 atoms): 11 s on 4 vCPUs (Intel Xeon).", "The learned potential PET-OMat, screening and relaxations of candidate slabs, 3 runs (at most 128 atoms): from 90 s (1 face) to 8.6 min (12 faces) on 16 vCPUs (AMD EPYC), summing to 12 min.", "r²SCAN single point, 24 runs: from 7 s (28 atoms, 36 k-points) to 7.4 min (168 atoms, 25 k-points, cell with vacuum) on 16 vCPUs (AMD EPYC), summing to 55 min.", "r²SCAN single point, 3 runs (14 atoms): from 10 s to 17 s (both of those: 54 k-points) on 4 vCPUs (AMD EPYC), summing to 39 s.", "r²SCAN relaxation in a fixed cell, 11 runs (cell with vacuum): from 43 s (56 atoms, 6 k-points, 6 steps) to 6.9 min (168 atoms, 12 k-points, 6 steps) on 16 vCPUs (AMD EPYC), summing to 34 min.", "r²SCAN single point with band energies, 3 runs (cell with vacuum): from 3.3 min (140 atoms, 6 k-points, bands at 17 k-points) to 10 min (168 atoms, 25 k-points, bands at 14 k-points) on 16 vCPUs (AMD EPYC), summing to 20 min.", "r²SCAN single point with band energies, 2 runs (14 atoms, bands at 1 k-point): 7 s (32 k-points) and 8 s (4×4×4 k-mesh) on 4 vCPUs (AMD EPYC).", "HSE06 single point with band energies (14 atoms, 4×4×4 k-mesh, bands at 2 k-points): 24 s on 16 vCPUs (AMD EPYC).", "HSE06 single point, 2 runs (cell with vacuum): 39 min (84 atoms, 2 k-points) and 77 min (56 atoms, 6 k-points) on 16 vCPUs (AMD EPYC).", "HSE06 single point (112 atoms, 4 k-points, cell with vacuum): 2.3 h on 32 vCPUs (AMD EPYC).", "HSE06 single point, unfinished (56 atoms, 8 k-points, cell with vacuum): 6.3 h on 16 vCPUs (AMD EPYC).", "Together these used 238 vCPU-hours.", "These runs were for 6 cuts of its faces together."]}}